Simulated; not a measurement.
{"formula": "VAs2", "space_group": "C2/m", "property": "surface energy and work function", "of": {"face": "(1 0 -1)", "termination": "As, with As at 0.61 Å and V at 1.12 Å beneath it as cut"}, "method": {"name": "r²SCAN on a slab", "program": "dft", "known_error": "In our r²SCAN tests, work functions were 0.2 eV too low on average and up to 0.7 (37 faces of 16 crystals), and five elements' mean surface energies within 21% of measurement; compounds' are untested."}, "notes": ["The surface stress is rough: in our test on one face of a metal, it went from 0.8 to 1.9 N/m with the mesh and the thickness.", "The cut breaks 14.6 V–As (2.57 to 2.65 Å) and 7.3 As–As (2.71 Å) bonds per nm², besides 7.3 As–As (2.92 Å) contacts, for the two new faces together.", "The slab is bare and stoichiometric. A learned potential (PET-OMat) chose its cut and starting positions, from which r²SCAN relaxed it. A reconstruction may have been missed, and no other thickness was tried."], "values": {"surface_energy_J_per_m2": 0.97, "work_function_eV": 5.09, "tensile_surface_stress_averaged_over_directions_N_per_m": 1.9, "outer_atoms_move_out_from_slab_middle_A": {"As": -0.1}}, "structure": {"cell": {"a": 9.031, "b": 3.284, "c": 7.473, "beta": 119.94}, "sites": [["V", "4i", 0.1546, 0, 0.1946], ["As", "4i", 0.1475, 0, 0.5345], ["As", "4i", 0.4038, 0, 0.1039]], "relaxed_in": "r²SCAN", "starting_structure": "a calculated one from the Materials Project", "slab": {"atoms": 30, "thickness_A": 17.5, "surface_cell": {"a": 3.28, "b": 8.37, "gamma": 90.0}}}, "ground_state": {"method": "r²SCAN", "program": "dft", "energy_above_hull_meV_per_atom": 7, "magnetic_order": "none"}, "run_times": {"this_property": ["The learned potential PET-OMat, first guess at the structure, which DFT may not use (6 atoms): 7 s on 4 vCPUs (AMD EPYC).", "The learned potential PET-OMat, screening and relaxations of candidate slabs, 3 runs (at most 112 atoms): from 22 s (1 face) to 1.7 min (13 faces) on 16 vCPUs (Intel Xeon), summing to 2.5 min.", "r²SCAN relaxation in a fixed cell, 3 runs (cell with vacuum): from 17 s (12 atoms, 121 k-points, 5 steps) to 47 s (30 atoms, 55 k-points, 5 steps) on 16 vCPUs (AMD EPYC), summing to 97 s.", "r²SCAN single point, 6 runs: from 16 s (12 atoms, 289 k-points, cell with vacuum) to 60 s (30 atoms, 119 k-points, cell with vacuum) on 16 vCPUs (AMD EPYC), summing to 3.1 min.", "Together these used 1.9 vCPU-hours.", "These runs were for 3 cuts of its faces together."]}}